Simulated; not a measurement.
{"formula": "RbBeMnS3", "space_group": "Cmcm", "property": "effective masses", "method": {"name": "r²SCAN without spin–orbit coupling or phonons, as the bare bands' conductivity masses, averaged over each edge's carriers at 300 K", "program": "The DFT code and BoltzTraP2 26.3.1", "known_error": "We have no test on magnets, whose masses depend strongly on the functional."}, "notes": ["A carrier's mass is the harmonic mean over directions.", "The distance to the next band is the least at one k-point, among the states within 0.1 eV of the edge.", "The masses are averaged over magnetic domains.", "Spin–orbit coupling splits a degenerate valence top, and can make the holes' density-of-states mass lighter.", "The moments are held in their order, which a real crystal may have lost at 300 K. Another order, even of nearly the same energy, can halve or double a heavy mass.", "Values are capped at 50 mₑ. A heavier mass is only rough, and the interpolation's noise can make it far too light.", "The remaining notes are on the crystal's structure and ground state.", "r²SCAN can choose the wrong magnetic order, or give one to a crystal that really has none."], "caution": "Some of these results are doubtful; see the notes after them.", "values": {"electron_mass_mₑ": 1.4, "electron_masses_by_direction_mₑ": {"along a": 0.47, "along b": 15, "along c": 42}, "electron_density_of_states_mass_mₑ": 6.0, "effective_density_of_conduction_states_at_300_K_per_cm3": 3.7e+20, "distance_to_the_next_conduction_band_of_its_spin_eV": 0.0, "hole_mass_mₑ": 1.3, "hole_masses_by_direction_mₑ": {"along c": 0.63, "along a": 1.5, "along b": "over 50"}, "hole_density_of_states_mass_mₑ": 4.5, "effective_density_of_valence_states_at_300_K_per_cm3": 2.4e+20, "distance_to_the_next_valence_band_of_its_spin_eV": 0.0}, "structure": {"cell": {"a": 3.518, "b": 14.516, "c": 10.035}, "sites": [["Rb", "4c", 0, 0.2558, 0.25], ["Be", "4c", 0, 0.5235, 0.25], ["Mn", "4a", 0, 0, 0], ["S", "4c", 0, 0.9428, 0.25], ["S", "8f", 0, 0.3989, 0.5686]], "relaxed_in": "r²SCAN", "starting_structure": "a calculated one from the Open Quantum Materials Database"}, "ground_state": {"method": "r²SCAN", "program": "dft", "energy_above_hull_meV_per_atom": 23, "magnetic_order": "antiferromagnetic"}, "notes_on_the_results": {"notes": ["Holes: 0.63 mₑ along c, 1.53 along a and 67 along b, with a harmonic mean of 1.33. Their density-of-states mass, with all bands and valleys, is 4.47 mₑ. Two bands of one spin meet at the edge, to within 5 meV.", "The gap of these bands, 0.42 eV, is well under HSE06's, 1.18, but HSE06 can overstate the gaps of such compounds, so either may be the nearer.", "The real crystal may be a metal, without these band edges.", "The magnetic cell is twice as large as the crystal's primitive cell. That folds the bands, so the next band can be the same one, brought from another wavevector.", "The remaining notes are on the crystal's structure and ground state.", "Without a U, the gap in r²SCAN of a compound with moments on an open d shell can be several times too narrow."]}, "run_times": {"this_property": ["r²SCAN single point with band energies, 7 runs (24 atoms, 240 k-points, spin-polarised): from 21 s (bands at 39 k-points) to 2.2 min (bands at 320 k-points) on 16 vCPUs, summing to 7.9 min.", "BoltzTraP2, band interpolation and Boltzmann transport (24 atoms, 8 bands, 770 irreducible k-points): 16 s on 4 vCPUs (AMD EPYC).", "Together these used 2.1 vCPU-hours."]}}